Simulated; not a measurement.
{"formula": "Cs2RbCrH6", "space_group": "Fm-3m", "property": "magnetic ground state among collinear orders", "method": {"name": "r²SCAN", "program": "dft", "known_error": "On insulators without a U in our tests, it told rightly whether a magnet has a net moment or is an antiferromagnet in 124 of 135, missed measured ordered moments by 0.4 μB on average, and gave an order to 9 of 22 that really have none. Its competing phases and elements may have used any of our builds. Put on one zero, their energies agreed within 0.13 meV per atom in nine of ten, but about one magnetic run in fifty ended in another state."}, "notes": ["The moments are spins alone, and a site's is that within a sphere whose radius is about 0.4 of its atom's shortest bond."], "caution": "Some of these results are doubtful; see the notes after them.", "values": {"magnetic_order": "antiferromagnetic", "kind_of_order_is_decided_in_this_method": true, "net_moment_μB_per_formula_unit": 0.0, "site_moments_μB": {"Cr": [2.19, -2.19]}, "list_of_orders": [{"order": "the ground state's order (spins opposed in half of the Cr–Cr pairs at 6.40 Å)", "energy_meV_per_magnetic_atom": -1.0}, {"order": "spins opposed in 2/3 of the Cr–Cr pairs at 6.40 Å", "energy_meV_per_magnetic_atom": -0.4}, {"order": "parallel spins", "energy_meV_per_magnetic_atom": 0}, {"order": "no moments", "energy_meV_per_magnetic_atom": 3052}]}, "structure": {"cell": {"a": 9.056}, "sites": [["Cs", "8c", 0.25, 0.25, 0.25], ["Rb", "4a", 0, 0, 0], ["Cr", "4b", 0.5, 0.5, 0.5], ["H", "24e", 0.3059, 0, 0]], "relaxed_in": "r²SCAN", "starting_structure": "a calculated one from the Alexandria database"}, "ground_state": {"method": "r²SCAN", "program": "dft", "energy_above_hull_meV_per_atom": 0}, "notes_on_the_results": {"notes": ["By their coarse meshes of k-points, the list's energies can be several meV off.", "Spins are opposed in half of the Cr–Cr pairs at 6.40 Å and in all at 9.06 Å. The spins form alternating (111) layers, 5.2 Å apart. With its spins parallel, the net moment is 3.00 μB per formula unit, which counts the spin outside the spheres too.", "This is the lowest state found from four collinear starts. The list's distances and energies, per Cr, are from rougher runs with fewer k-points, on the structure relaxed from parallel spins. With the full k-points, and relaxed only where that promised a gain, this state lies 1.0 meV per Cr below parallel spins. Relaxing this order promised next to no gain, so its structure is the one to which the parallel start relaxed. In the list, the state at +3052 is a metal.", "Without a U, the gap in r²SCAN of a compound with moments on an open d shell can be several times too narrow."]}}